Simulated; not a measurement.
{"formula": "SrAgZn11", "space_group": "C2/m", "property": "plasma frequency and Fermi velocity", "method": {"name": "r²SCAN", "program": "The DFT code and BoltzTraP2 26.3.1", "known_error": "In our tests on 28 metals, its plasma frequencies missed the measured ones by 13% in the median and were mostly too high, most of all in the magnets Fe and FeSn, at 1.7 and 2.6 times the measured."}, "notes": ["BoltzTraP2 interpolated the bands from 5990 irreducible k-points. The sums over the Fermi surface are at 300 K, without spin–orbit coupling. The plasma frequency is Drude's, unscreened. All electrons are taken to have one mean free path λ, which isn't calculated. Correlations that make electrons heavier are left out."], "structure": {"cell": {"a": 5.172, "b": 12.888, "c": 6.846, "beta": 112}, "sites": [["Sr", "2a", 0, 0, 0], ["Ag", "2c", 0, 0, 0.5], ["Zn", "2d", 0, 0.5, 0.5], ["Zn", "4e", 0.25, 0.25, 0], ["Zn", "8j", 0.109, 0.3825, 0.228], ["Zn", "8j", 0.1855, 0.1797, 0.3565]], "relaxed_in": "r²SCAN", "starting_structure": "a calculated one from the Alexandria database"}, "values": {"plasma_frequency_eV": 5.85, "rms_fermi_velocity_1e5_m_per_s": 7.89, "resistivity_times_mean_free_path_1e-16_ohm_m2": 12.4, "lowest_plasma_frequency_eV": 5.02, "highest_plasma_frequency_eV": 6.88, "resistivity_times_mean_free_path_along_best_axis_1e-16_ohm_m2": 10.2, "resistivity_times_mean_free_path_along_worst_axis_1e-16_ohm_m2": 14.9}, "ground_state": {"method": "r²SCAN", "program": "dft", "energy_above_hull_meV_per_atom": 88, "magnetic_order": "none"}, "notes_on_the_results": {"notes": ["The plasma frequency is 6.88 eV at 2° from a, 5.49 at 2° from the normal to the ab plane and 5.02 along b, with a root mean square of 5.85. On their own k-mesh, these sums have 0.34 states per eV and atom at the Fermi level.", "The resistivity times λ is 10.2 × 10⁻¹⁶ Ω m² at 3° from a, 13.1 at 3° from the normal to the ab plane and 14.9 along b, with a harmonic mean of 12.4."]}, "run_times": {"this_property": ["r²SCAN single point with band energies, 12 runs (13 atoms, 240 k-points): from 10 s (bands at 114 k-points) to 66 s (bands at 1,996 k-points) on 16 vCPUs, summing to 6.5 min.", "BoltzTraP2, band interpolation and Boltzmann transport, 4 runs (13 atoms, 7 bands): from 8 s (114 irreducible k-points) to 27 s (2,191 irreducible k-points) on 4 vCPUs (Intel Xeon), summing to 60 s.", "BoltzTraP2, band interpolation and Boltzmann transport (13 atoms, 7 bands, 5,990 irreducible k-points): 1.7 min on 32 vCPUs (AMD EPYC).", "Together these used 2.7 vCPU-hours."]}}